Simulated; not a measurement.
{"formula": "YTaO4", "space_group": "P2/c", "property": "Seebeck coefficient against doping and temperature", "of": {"carriers": "electrons"}, "method": {"name": "Boltzmann equation at a constant relaxation time, on HSE06's bands with spin–orbit coupling, as our own script fitted them to its levels and r²SCAN's", "program": "The DFT code and BoltzTraP2 26.3.1", "known_error": "In our only tests with gaps over 1 eV in r²SCAN, on three oxides and TiCoSb, whose gaps reach 2.2 eV, it fell short of all 14 measured coefficients, typically by a third."}, "notes": ["BoltzTraP2 interpolated the bands from 235 k-points that symmetry leaves distinct, and misses further points near the edges by about 1 meV.", "Each mass is that of one parabolic band with as many electrons and the same conductivity or Seebeck coefficient.", "The values without an axis are for grains of all orientations side by side. In so low a symmetry the axes are the conductivity's principal ones, which are found anew at each doping and temperature.", "While one sign of carrier conducts, the coefficient depends on how the relaxation time changes with energy, and not on its length. The second set of values has scattering in proportion to the density of states, which in doped crystals missed measurements by more, nearly always falling short, and sometimes had the wrong sign.", "Doping only moves the Fermi level in the static crystal's bands, which is crude at 10²¹ per cm³. Phonon drag and polarons are left out, and whether the crystal can be so doped or so heated isn't calculated.", "The remaining notes are on the crystal's structure and ground state.", "In a wide-gap oxide of Ti, V, Nb, Ta, Mo or W, the gap in r²SCAN is typically 0 to 15% below the measured edge of absorption, by our tests."], "caution": "Some of these results are doubtful; see the notes after them.", "values": {"net_doping_per_cm3": [1e+18, 1e+19, 1e+20, 1e+21], "seebeck_coefficient_microvolt_per_K": {"300 K": [-628, -430, -237, -79], "600 K": [-718, -520, -324, -144], "900 K": [-769, -571, -374, -184]}, "seebeck_coefficient_with_scattering_by_density_of_states_microvolt_per_K": {"300 K": [-571, -374, -186, -31], "600 K": [-656, -458, -262, -81], "900 K": [-708, -510, -312, -123]}, "seebeck_coefficient_by_axis_microvolt_per_K": {"best conducting": {"300 K": [-628, -430, -237, -83], "600 K": [-720, -522, -326, -145], "900 K": [-769, -571, -374, -183]}, "second": {"300 K": [-631, -433, -240, -73], "600 K": [-723, -525, -329, -152], "900 K": [-781, -583, -386, -198]}, "third": {"300 K": [-625, -427, -234, -76], "600 K": [-710, -511, -315, -131], "900 K": [-755, -557, -359, -167]}}, "conductivity_over_relaxation_time_1e18_per_ohm_m_s": {"300 K": [0.016, 0.16, 1.5, 13], "600 K": [0.013, 0.13, 1.3, 11], "900 K": [0.01, 0.1, 1.0, 8.9]}, "conductivity_over_relaxation_time_by_axis_1e18_per_ohm_m_s": {"best conducting": {"300 K": [0.024, 0.24, 2.4, 20], "600 K": [0.02, 0.2, 2.0, 17], "900 K": [0.016, 0.16, 1.5, 14]}, "second": {"300 K": [0.012, 0.12, 1.2, 9.9], "600 K": [0.0099, 0.099, 0.97, 8.5], "900 K": [0.008, 0.08, 0.79, 7.2]}, "third": {"300 K": [0.011, 0.11, 1.1, 9.2], "600 K": [0.0089, 0.089, 0.88, 7.3], "900 K": [0.0066, 0.066, 0.65, 5.6]}}, "fermi_level_above_the_conduction_band_bottom_eV": {"300 K": [-0.12, -0.06, 0.0, 0.11], "600 K": [-0.31, -0.19, -0.07, 0.08], "900 K": [-0.52, -0.35, -0.16, 0.04]}, "conductivity_mass_in_electron_masses": {"300 K": [1.8, 1.8, 1.8, 2.1], "600 K": [2.2, 2.2, 2.2, 2.6], "900 K": [2.8, 2.8, 2.8, 3.2]}, "seebeck_mass_in_electron_masses": {"300 K": [2.8, 2.8, 2.8, 2.7], "600 K": [2.9, 2.9, 2.9, 2.9], "900 K": [2.8, 2.8, 2.8, 2.8]}, "highest_power_factor_over_relaxation_time_1e10_W_per_m_K2_s": {"300 K": 11, "600 K": 23, "900 K": 30}, "doping_at_that_power_factor_per_cm3": {"300 K": 3e+20, "600 K": 8e+20, "900 K": 1e+21}, "seebeck_coefficient_at_that_power_factor_microvolt_per_K": {"300 K": -150, "600 K": -163, "900 K": -184}, "gap_of_these_bands_eV": 5.69}, "structure": {"cell": {"a": 5.115, "b": 5.459, "c": 5.305, "beta": 96.47}, "sites": [["Y", "2e", 0, 0.2339, 0.25], ["Ta", "2f", 0.5, 0.6947, 0.25], ["O", "4g", 0.2513, 0.0841, 0.5994], ["O", "4g", 0.2683, 0.4367, 0.9925]], "relaxed_in": "r²SCAN", "starting_structure": "a measured one from the Crystallography Open Database"}, "ground_state": {"method": "r²SCAN", "program": "dft", "energy_above_hull_meV_per_atom": 0, "magnetic_order": "none"}, "notes_on_the_results": {"notes": ["The bands are r²SCAN's, corrected by a fit to HSE06's own levels at 45 k-points. Near the edges the fit misses a point that is left out of it by about 4 meV, on average.", "The bands have a gap of 5.69 eV, against a gap of 4.57 eV in r²SCAN with spin–orbit coupling.", "Within 0.3 eV of their bottom, the conduction bands have minima at a point near k = (0.35, 0.5, 0.36) (2 valleys). Here k is in the reciprocal axes of the conventional cell. Valleys with a barrier of under 15 meV between them count as one.", "The highest power factor is sought among the dopings of 10¹⁷ to 10²¹ per cm³ that give the coefficient the carriers' own sign, and leave the Fermi level within 0.5 eV of the gap. At 900 K it is still rising at one of those limits."]}, "run_times": {"this_property": ["r²SCAN+SOC single point with band energies, 5 runs (12 atoms, 72 k-points): from 10 s (bands at 12 k-points) to 27 s (bands at 88 k-points) on 16 vCPUs (AMD EPYC), summing to 97 s.", "Gaussian-process model of a hybrid's correction to the bands, 3 runs: 1 to 2 s each on 4 vCPUs (Intel Xeon), summing to 5 s.", "HSE06+SOC single point with band energies, 2 runs (12 atoms, 36 k-points, light settings): 3.2 min (bands at 13 k-points) and 4.6 min (bands at 18 k-points) on 16 vCPUs (AMD EPYC).", "BoltzTraP2, band interpolation and Boltzmann transport (12 atoms, 11 bands, 235 irreducible k-points): 8 s on 4 vCPUs (Intel Xeon).", "BoltzTraP2, band interpolation and search for valleys (12 atoms, 11 bands, 235 irreducible k-points): 3 s on 4 vCPUs (Intel Xeon).", "Together these used 2.5 vCPU-hours."]}}